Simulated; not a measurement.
{"fragment": "Al(EtCp)(CH3)", "formula": "AlC8H12", "abbreviations": {"EtCp": "ethylcyclopentadienyl, C7H9"}, "face": "NiAl(110)", "about": "Part of a network of reactions for the thermal atomic layer deposition of NiAl on itself. The slab was cut from the crystal at rev-vdW-DF2's lattice (a = 2.881 Å), and is 6.2 Å thick, with its lowest 50% of atoms held and Al and Ni outermost. In rev-vdW-DF2 it had the lowest surface energy of 8 endings of 5 low-index faces that aren't polar, each in its smallest cell, at chemical potentials midway between those of the film's equilibria with its two neighbouring solids. In rev-vdW-DF2's tests of this slab with Cl, CO and an adatom, a finer k-mesh than the energies' moved an energy of adsorption by up to 0.02 eV (1.2%), a wider cell (where the site was the same) by 0.01 eV (1.1%), and more held layers by 0.04 eV (2.9%), where the percentages are of those energies' mean size.", "method": "Plane-wave PAW DFT. rev-vdW-DF2 made the structures and vibrations, from starts that learned potentials proposed, and r²SCAN+rVV10, optB88-vdW and RPBE are single points on those structures. optB88-vdW is close kin to rev-vdW-DF2, so their agreement shows little, and RPBE has no dispersion, so it binds large fragments too weakly. A star marks what is adsorbed. Each fragment is alone in its cell on a clean face, where a film that grows is crowded and rough. Energies are electronic, with no zero-point energy unless they say so. The slab is Al32Ni32, with its lowest 32 atoms held, in a cell of 0.94 nm² by 25 Å, with a dipole correction. Its k-mesh is 2×2 shifted for structures and 3×3 for energies, which are extrapolated from a Gaussian smearing of 0.2 eV. Each energy had a search for lower electronic states. rev-vdW-DF2's also tested for a magnet, and the other methods have spin only where it found one. Free molecules and solids were relaxed in rev-vdW-DF2 too, in cells and meshes of their own, and each method has one cutoff for them and the slab. Atoms count as bonded within 1.22 times the sum of their covalent radii plus 0.1 Å, and hollows of different stacking aren't told apart. Wavenumbers are with the slab held still, so by the reduced mass the stretch of a bond to one of its atoms is too low, by up to about half where that atom is much the lighter.", "search": "The learned potential PET-MAD relaxed 112 starts, which were made by docking it at random sites. It then tried 96 changes to the lowest. Another learned potential relaxed 144 more starts. DFT relaxed 5 of the proposed structures.", "known_errors": ["Against 9 binding energies of H, O and small molecules on Ru, Rh and Ir, derived from measurements, the mean absolute error was 0.33 eV (29% of the mean size) in rev-vdW-DF2, 0.49 (43%) in r²SCAN+rVV10, 0.33 (29%) in optB88-vdW and 0.29 (25%) in RPBE. In rev-vdW-DF2, all of them were too strong. RPBE's error is mostly that of NH₃ and two alkanes, which it binds too weakly or not at all. In rev-vdW-DF2, 7 differences between them of over 0.2 eV (0.61 on average) were 25% off, and 100% had the right sign. So rev-vdW-DF2 missed our pass mark (0.2 eV and 25%, with differences under 50% off and 85% right in sign). Trends between faces are barely tested. No measured case had a halogen, a precursor or a large ligand, or was on Mo or a compound.", "In all 26 whole reactions that were checked against tabulated enthalpies (of metal halides, carbonyls and RuO₄), all four methods put the way from the gaseous precursor to the film too far uphill, by a mean 1.6 to 1.9 eV a molecule (47% to 57% of the mean size). Their spread doesn't show this error, and how it's shared among the steps is unknown.", "A random 75 early fragments were searched again, about three times as hard and from another seed. In rev-vdW-DF2 that found a state over 0.1 eV lower (3% of a mean formation energy) in 6 of them, by at most 0.8 eV. The larger ones among them had had about 50 to 65 starts on PET-MAD, where later ones have 112."], "first_starts_that_became_something_else_on_PET-MAD": {"Al(EtCp)* + CH3*": 3, "Al([CH3][CH2][C]12[CH][CH]3[CH]1[CH]32)(CH3)*": 1, "Al(PhEt)* + H2*": 1}, "formation_energy_eV": {"reaction": "Al(solid) + 8 CH4(g) → Al(EtCp)(CH3)* + 10 H2(g)", "rev-vdW-DF2": 6.17, "r²SCAN+rVV10": 6.99, "optB88-vdW": 5.97, "RPBE": 8.52, "range": "2.55 eV, 37% of their mean size (1.02 eV without RPBE)", "signs": "agree"}, "in_rev-vdW-DF2": {"bonded": "Al to 2 Al and 2 Ni", "bonds_to_the_slab_Å": {"Al1–Ni(s)": [2.41, 2.65], "Al1–Al(s)": [2.91, 2.95]}, "own_bonds_Å": {"Al1–C2": 1.99, "C6–C10": 1.53, "C10–C13": 1.49, "Al1–C14": 2.25, "C13–C14": 1.41, "Al1–C16": 2.27, "C14–C16": 1.46, "C16–C18": 1.41, "C13–C20": 1.42, "C18–C20": 1.42}, "bader_charge_e": 0.35, "bader_charges_e": {"Al1": 1.79, "C2": -0.7, "C6": 0.03, "C10": 0.04, "C13": -0.02, "C14": -0.32, "C16": -0.32, "C18": -0.07, "C20": -0.21}, "work_function_eV": {"clean": 4.89, "with_it": 4.29}, "d_band_centre_of_the_bonded_atoms_when_clean_eV": -1.53, "largest_move_of_a_slab_atom_Å": 0.14, "wavenumbers_cm-1": "31 48 54 70 78 97 110 118 143 159 169 190 219 236 306 333 414 563 579 587 616 644 659 715 742 753 781 822 844 901 974 988 1032 1042 1049 1057 1164 1185 1207 1236 1300 1341 1352 1364 1388 1392 1398 1407 1436 1442 1470 2707 2911 2927 2950 2979 2988 2994 3010 3088 3091 3105 3121", "poses_and_their_eV_above_it_on_the_structures_mesh": [["Al to 2 Al and 2 Ni", 0.0], ["Al to 2 Al and 2 Ni", 0.04], ["Al to 1 Al and 1 Ni", 0.09]], "structure_Å": "Al1 0.00 0.00 1.99; C2 -0.25 1.59 3.17; H3 -1.26 2.02 3.05; H4 0.46 2.39 2.91; H5 -0.11 1.34 4.23; C6 -2.04 -4.91 3.66; H7 -3.07 -5.28 3.64; H8 -1.64 -5.05 4.68; H9 -1.45 -5.54 2.98; C10 -1.99 -3.44 3.25; H11 -2.63 -2.83 3.90; H12 -2.44 -3.35 2.23; C13 -0.62 -2.85 3.20; C14 -0.27 -1.54 3.61; H15 -0.91 -0.90 4.22; C16 1.16 -1.36 3.39; H17 1.77 -0.56 3.81; C18 1.64 -2.57 2.85; H19 2.69 -2.78 2.61; C20 0.56 -3.47 2.71; H21 0.67 -4.53 2.47; Al(s) 1.84 -1.03 -0.02; Al(s) -1.60 1.39 -0.06; Ni(s) -0.69 -0.93 -0.12; Ni(s) 0.92 1.29 -0.13"}, "run_times": ["a search for a fragment's poses with the learned potential PET-MAD (85 atoms): 1,063 s on 16 vCPUs (AMD EPYC).", "relaxations with a learned potential, and not DFT (85 atoms): 37 s on one shared H100.", "rev-vdW-DF2 relaxation of a slab, 6 runs (64 to 85 atoms): 23 to 270 s each on 16 vCPUs (AMD EPYC).", "rev-vdW-DF2 single point on a slab, with a search for lower electronic states, 3 runs (64 to 85 atoms): 12 to 234 s each on 16 vCPUs (AMD EPYC).", "r²SCAN+rVV10 single point on a slab, with a search for lower electronic states, 2 runs (64 to 85 atoms): 68 to 157 s each on 16 vCPUs (AMD EPYC).", "optB88-vdW single point on a slab, with a search for lower electronic states, 2 runs (64 to 85 atoms): 25 to 94 s each on 16 vCPUs (AMD EPYC).", "RPBE single point on a slab, with a search for lower electronic states, 2 runs (64 to 85 atoms): 17 to 41 s each on 16 vCPUs (AMD EPYC).", "rev-vdW-DF2 force constants of an adsorbate by finite differences in the DFT code, 4 runs (85 atoms): 389 to 518 s each on 16 vCPUs (AMD EPYC)."]}